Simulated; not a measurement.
{"formula": "C6H7BrN2O2", "space_group": "Fdd2", "property": "orbital make-up of the electronic states", "method": {"name": "r²SCAN+rVV10, with Löwdin's projections of the states", "program": "our DFT code", "known_error": "In our tests on 61 crystals, our DFT code and VASP agreed within 0.05 eV on a centre and 1 point on a share nine times in ten, but another choice of orbitals often changes a share by 10 to 60% of itself, and typically moves a centre by 0.1 eV, or by 0.3 for an early metal's d and 0.7 for a metal's p."}, "notes": ["Our DFT code projects the states on free atoms' orbitals, made orthogonal by Löwdin's method, and our own script averages over energy, so counts and shares are approximate.", "A shell's centre is the mean energy of the middle 80% of its filled states, over all its element's atoms, and its marks are the means around their 10% and 90% points. Its count includes its share of the bonds, so a formally empty shell has one too.", "What a shell has below the lowest energy that is counted, as in the 2s bands of N, O and F, is left out, so its count can be short.", "Energies are from the valence-band top, and states are counted down to −12 eV. A shell may have gaps between its marks, so its centre is a mean and needn't be a level. Weight in a distant band can pull a mark far out, and the centre too.", "The shares of the highest filled and the lowest empty state are means over any states that are degenerate with them. Those within 0.3 eV can differ, since a flatter band nearby can outweigh that state.", "The rest of the states lies in shells that aren't named, such as most elements' outer s, or in no orbital, as between the atoms.", "These states are calculated without spin–orbit coupling, which would split Br 4p.", "The remaining notes are on the crystal's structure and ground state.", "In a crystal of molecules, the gap in r²SCAN+rVV10 was typically 35 to 45% narrower than by G₀W₀ in our tests."], "structure": {"cell": {"a": 20.509, "b": 29.214, "c": 5.026}, "sites": [["C", "16b", 0.0683, 0.0389, 0], ["C", "16b", 0.0711, 0.0787, 0.1486], ["C", "16b", 0.0988, 0.2973, 0.6908], ["C", "16b", 0.1011, 0.2575, 0.5395], ["C", "16b", 0.1084, 0.0026, 0.0703], ["C", "16b", 0.1118, 0.0835, 0.3673], ["H", "16b", 0.0002, 0.1106, 0.9129], ["H", "16b", -0.0023, 0.1228, 0.2406], ["H", "16b", 0.0356, 0.0363, 0.8311], ["H", "16b", 0.056, 0.1464, 0.0471], ["H", "16b", 0.0666, 0.3, 0.8606], ["H", "16b", 0.1077, 0.4709, 0.4581], ["H", "16b", 0.1129, 0.1151, 0.4794], ["O", "16b", 0.0348, 0.2195, 0.8374], ["O", "16b", 0.0525, 0.188, 0.4553], ["N", "16b", 0.0291, 0.1173, 0.0813], ["N", "16b", 0.0598, 0.2192, 0.6154], ["Br", "16b", 0.066, 0.4075, 0.0946]], "relaxed_in": "r²SCAN+rVV10", "starting_structure": "a measured one from the Crystallography Open Database"}, "values": {"filled_shells": {"C 2p": {"electrons_per_atom": 2.7, "centre_eV": -4.75, "lower_mark_eV": -9.4, "upper_mark_eV": -1.2}, "H 1s": {"electrons_per_atom": 0.6, "centre_eV": -6.4, "lower_mark_eV": -9.4, "upper_mark_eV": -3.2}, "O 2p": {"electrons_per_atom": 4.4, "centre_eV": -3.63, "lower_mark_eV": -8.4, "upper_mark_eV": -1.4}, "N 2p": {"electrons_per_atom": 2.8, "centre_eV": -7.97, "lower_mark_eV": -8.9, "upper_mark_eV": -5.4}, "Br 4p": {"electrons_per_atom": 5.7, "centre_eV": -0.36, "lower_mark_eV": -0.8, "upper_mark_eV": -0.1}}, "shares_within_0.3_eV_of_the_valence_band_top_percent": {"Br 4p": 89, "C 2p": 7, "O 2p": 1, "H 1s": 1, "the rest": 1}, "shares_within_0.3_eV_of_the_conduction_band_bottom_percent": {"O 2p": 41, "C 2p": 28, "N 2p": 27, "H 1s": 1, "the rest": 3}, "shares_of_the_highest_filled_state_percent": {"Br 4p": 85, "C 2p": 12, "O 2p": 2, "the rest": 1}, "shares_of_the_lowest_empty_state_percent": {"O 2p": 41, "C 2p": 29, "N 2p": 26, "H 1s": 1, "the rest": 3}}, "ground_state": {"method": "r²SCAN+rVV10", "program": "our DFT code", "energy_above_hull_meV_per_atom": 369, "magnetic_order": "none"}, "notes_on_the_results": {"notes": ["The remaining notes are on the crystal's structure and ground state.", "Its volume ends 5% smaller than in the measured structure from which it began. The calculation leaves out thermal and zero-point expansion."]}, "run_times": {"this_property": ["Our DFT code, r²SCAN+rVV10 single point with density of states (72 atoms, 5×5×5 k-mesh, 12×12×12 k-mesh for the density of states): 20 min on 16 vCPUs (Intel Xeon)."]}}